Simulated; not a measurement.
{"formula": "Cs2Pd2ThTe4", "space_group": "C2/m", "property": "optical response and colour of a metal", "method": {"name": "r²SCAN+rVV10", "program": "dft", "known_error": "In our tests on 21 metals, its reflectance near 633 nm missed the measured one by 4 percentage points in the median, but by 19 to 28 in copper, TiN and AuAl₂, and in an earlier test by 38 in VN."}, "notes": ["The spectrum is that of independent particles, without local fields or spin–orbit coupling. The free electrons' damping isn't calculated, but taken as 0.1 eV. The transitions between bands are smeared by 0.1 eV, and their lifetimes, which would smooth peaks and dips, are left out.", "A reflectance is a flat surface's at normal incidence, and the colour is that of its mirror reflection in daylight. They and ε are means over polarisations. The film is free-standing and has that mean ε, and the sunlight is AM1.5G. The sphere is far smaller than the wavelength, and a value for a range is a mean over photon energy.", "The lowest plasmon is taken as the first energy at which ε₁ rises through zero with an ε₂ under 2, or under 5 if that zero is sharp. The strongest peak of energy loss can lie far higher. Over 8 eV ε₁ often grazes zero, so the plasmon can be many eV wide, and another zero could have counted. Its energy hasn't been tested against measurement."], "structure": {"cell": {"a": 16.082, "b": 4.427, "c": 8.983, "beta": 107.02}, "sites": [["Cs", "4i", 0.1368, 0, 0.56], ["Pd", "4i", 0.3179, 0, 0.005], ["Th", "2a", 0, 0, 0], ["Te", "4i", 0.2013, 0, 0.1663], ["Te", "4i", 0.4821, 0, 0.2356]], "relaxed_in": "r²SCAN+rVV10", "starting_structure": "a calculated one from the Alexandria database"}, "values": {"unscreened_plasma_energy_of_free_electrons_eV": 1.62, "least_unscreened_plasma_energy_over_polarisations_eV": 0.38, "polarisation_of_plasmon_and_onset": "in the direction in which the crystal conducts best", "lowest_plasmon_eV": 10.01, "interband_onset_eV": null, "reflectance_percent": {"450 nm": 34, "550 nm": 32, "633 nm": 28, "650 nm": 27}, "permittivity_at_633_nm": {"ε1": 9.4, "ε2": 3.3}, "interband_ε2": {"0.5 eV": 7.4, "0.75 eV": 6.6, "1 eV": 5.5, "1.25 eV": 2.5, "1.5 eV": 1.9, "2 eV": 3.7, "3 eV": 6.0, "5 eV": 6.2}, "colour_CIELAB": {"L*": 62, "a*": -3, "b*": -3, "C*": 4}, "sunlight_absorbed_by_an_opaque_piece_percent": 72, "daylight_through_a_10_nm_film_percent": 53, "width_of_hyperbolic_range_eV": 0.2, "absorption_of_a_small_sphere_in_water_um2_per_um3": {"400 to 700 nm": 11, "700 to 1350 nm": 5.2}, "mean_interband_ε2_from_800_to_2500_nm": 4.7}, "ground_state": {"method": "r²SCAN+rVV10", "program": "dft", "energy_above_hull_meV_per_atom": 50, "magnetic_order": "none"}, "notes_on_the_results": {"notes": ["The free electrons' plasma energy is 1.62 eV (2.6 along b, 1.0 at 5° from a and 0.4 nearly perpendicular to the ab plane). The plasmon is given for light polarised in the direction in which the crystal conducts best. That polarisation's ε₁ first rises through zero at 0.99 eV, but with an ε₂ of 2.7 that is too damped to count as a plasmon. With such a loss a zero counts only if its width is under a fifth of its energy, and this one's width is 0.20 eV, which depends on the assumed damping. The lowest zero that is sharp, or has little loss, is the plasmon at 10.01 eV.", "Up to 8 eV, the mean ε₂ of the transitions between bands has local peaks of 9.2 at 0.8 eV, 8.4 at 2.7 eV and 6.6 at 5.3 eV. For light polarised in the direction in which the crystal conducts best, the ε₂ of the transitions between bands is already over 1 at 0.3 eV, the lowest energy that is looked at, so no onset is given. A clear window, in which it stays under 1 just above the plasmon, is looked for only where the plasmon lies under 5 eV.", "At 633 nm, depending on the polarisation, the reflectance runs from 24 to 30%, a contrast of 6 points.", "Between 0.5 and 5 eV, a small sphere of it in water absorbs with its most prominent peak at 0.93 eV, where its cross-section for each volume is 8.9 μm² per μm³ and ε is −1.6 + 3.8i for the polarisation that absorbs most. By 5 eV that cross-section has risen further, to 39. The sphere's plasmon needs ε₁ near −3.5 and a small ε₂.", "From 0.3 eV, the lowest energy that is looked at, to 0.50 eV the crystal is hyperbolic: ε₁ is negative for one polarisation and positive for another, and in both larger in size than ε₂. The loss matters least at 0.30 eV, where ε is −54 + 29i along b and 8.3 + 2.9i at 3° from c. Its upper end is set by the positive ε₁, and just beyond it ε is 6.6 + 6.9i at 53° from c."]}, "run_times": {"this_property": ["r²SCAN+rVV10 single point with independent-particle optics (9 atoms, 200 k-points, 100-point k-mesh for the optics, 170 bands, k·p interpolation between the k-points): 67 s on 16 vCPUs (Intel Xeon)."]}}